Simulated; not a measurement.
{"formula": "TaNbFe2Sb2", "space_group": "Pm", "property": "Mössbauer parameters", "of": {"nucleus": "57Fe"}, "method": {"name": "r²SCAN", "program": "dft", "known_error": "In our tests its isomer shifts missed 37 measured ones by 0.07 mm/s on average, and its splittings were typically a quarter off, but far more in FeSi, FeP and FeSe and where d orbitals are nearly degenerate."}, "notes": ["The parameters are for atoms at rest. Velocities are for the γ ray of 14.41 keV. The splitting has the sign of eQVzz, for the excited level's tabulated quadrupole moment Q of +160 mb (Stone, IAEA, INDC(NDS)-0833, 2021). A site's number counts its element's sites in the structure's order.", "The isomer shift is against α-iron, at room temperature, from the density at the nucleus by a straight line that is fitted to the measured shifts of 37 sites.", "Spin–orbit coupling is left out, which can move the gradients at and beside Ta and Sb. In our tests it moved some heavy elements' by next to nothing, and Bi's in Bi₂Se₃ by over half.", "Where the asymmetry is near 1, the signs and Vzz's axis say little."], "caution": "The crystal's structure or ground state is in some doubt; see the notes after the results.", "structure": {"cell": {"a": 8.371, "b": 4.185, "c": 12.556, "beta": 109.47}, "sites": [["Ta", "1a", 0, 0, 0], ["Ta", "1a", 0.25, 0, 0.5], ["Ta", "1a", 0.5, 0, 0], ["Ta", "1b", 0.125, 0.5, 0.75], ["Nb", "1a", 0.75, 0, 0.5], ["Nb", "1b", 0.375, 0.5, 0.25], ["Nb", "1b", 0.6251, 0.5, 0.7501], ["Nb", "1b", 0.875, 0.5, 0.25], ["Fe", "1a", 0.1876, 0, 0.8751], ["Fe", "1a", 0.4371, 0, 0.3751], ["Fe", "1a", 0.6877, 0, 0.8753], ["Fe", "1a", 0.9381, 0, 0.3752], ["Fe", "1b", 0.0623, 0.5, 0.1246], ["Fe", "1b", 0.3121, 0.5, 0.625], ["Fe", "1b", 0.5622, 0.5, 0.1245], ["Fe", "1b", 0.8131, 0.5, 0.6252], ["Sb", "1a", 0.1249, 0, 0.2499], ["Sb", "1a", 0.3746, 0, 0.75], ["Sb", "1a", 0.6248, 0, 0.2497], ["Sb", "1a", 0.8757, 0, 0.7503], ["Sb", "1b", 0.0006, 0.5, 0.5003], ["Sb", "1b", 0.2499, 0.5, 0.9997], ["Sb", "1b", 0.4995, 0.5, 0.5001], ["Sb", "1b", 0.75, 0.5, 0]], "relaxed_in": "r²SCAN", "starting_structure": "a calculated one from the Open Quantum Materials Database"}, "values": {"sites": {"Fe1": {"isomer_shift_mm_per_s": 0.01, "quadrupole_splitting_mm_per_s": -0.01, "Vzz_1e21_V_per_m2": -0.044, "asymmetry": 0.02, "Vzz_axis": "at 31° to its shortest bond (to Sb)"}, "Fe2": {"isomer_shift_mm_per_s": 0.02, "quadrupole_splitting_mm_per_s": -0.07, "Vzz_1e21_V_per_m2": -0.41, "asymmetry": 0.07, "Vzz_axis": "along its bonds to Sb and Ta"}, "Fe3": {"isomer_shift_mm_per_s": 0.02, "quadrupole_splitting_mm_per_s": 0.08, "Vzz_1e21_V_per_m2": 0.47, "asymmetry": 0.54, "Vzz_axis": "along b"}, "Fe4": {"isomer_shift_mm_per_s": 0.02, "quadrupole_splitting_mm_per_s": -0.07, "Vzz_1e21_V_per_m2": -0.41, "asymmetry": 0.3, "Vzz_axis": "along its bonds to Sb and Ta"}, "Fe5": {"isomer_shift_mm_per_s": 0.02, "quadrupole_splitting_mm_per_s": -0.09, "Vzz_1e21_V_per_m2": -0.46, "asymmetry": 0.85, "Vzz_axis": "along b"}, "Fe6": {"isomer_shift_mm_per_s": 0.01, "quadrupole_splitting_mm_per_s": 0.07, "Vzz_1e21_V_per_m2": 0.4, "asymmetry": 0.01, "Vzz_axis": "along its bonds to Nb and Sb"}, "Fe7": {"isomer_shift_mm_per_s": 0.02, "quadrupole_splitting_mm_per_s": 0.08, "Vzz_1e21_V_per_m2": 0.46, "asymmetry": 0.85, "Vzz_axis": "along a"}, "Fe8": {"isomer_shift_mm_per_s": 0.02, "quadrupole_splitting_mm_per_s": -0.07, "Vzz_1e21_V_per_m2": -0.41, "asymmetry": 0.19, "Vzz_axis": "along its bonds to Sb and Ta"}}, "mean_isomer_shift_mm_per_s": 0.02}, "ground_state": {"method": "r²SCAN", "program": "dft", "energy_above_hull_meV_per_atom": 0, "magnetic_order": "none"}, "notes_on_the_results": {"notes": ["By Löwdin's projections, Fe3's d orbitals hold 7.15 electrons, and dxy + dx²−y² − (dxz + dyz)/2 − dz² is +0.01, with z along the axis of Vzz; Fe5's d orbitals hold 7.15 electrons, and dxy + dx²−y² − (dxz + dyz)/2 − dz² is −0.01, with z along the axis of Vzz; Fe7's d orbitals hold 7.15 electrons, and dxy + dx²−y² − (dxz + dyz)/2 − dz² is +0.01, with z along the axis of Vzz. These counts move charge from anions to cations, so they compare only between sites with like neighbours, and to about 0.03 electron. A positive imbalance makes Vzz more positive, but uneven p orbitals, which aren't counted, often outweigh it.", "The remaining notes are on the crystal's structure and ground state.", "Without spin–orbit coupling, a narrow gap in r²SCAN of a compound of Sb, Te, Hg or Tl can be too wide as well as too narrow."]}, "run_times": {"this_property": ["r²SCAN single point with electric field gradients (24 atoms, 120 k-points): 64 s on 16 vCPUs (AMD EPYC).", "r²SCAN single point (24 atoms, 120 k-points): 69 s on 16 vCPUs (AMD EPYC).", "Together these used 35 vCPU-minutes."]}}